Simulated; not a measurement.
{"formula": "Cs2BaThSe4", "space_group": "P2/m", "property": "orbital make-up of the electronic states", "method": {"name": "r²SCAN+rVV10, with Löwdin's projections of the states", "program": "our DFT code", "known_error": "In our tests on 61 crystals, our DFT code and VASP agreed within 0.05 eV on a centre and 1 point on a share nine times in ten, but another choice of orbitals often changes a share by 10 to 60% of itself, and typically moves a centre by 0.1 eV, or by 0.3 for an early metal's d and 0.7 for a metal's p."}, "notes": ["Our DFT code projects the states on free atoms' orbitals, made orthogonal by Löwdin's method, and our own script averages over energy, so counts and shares are approximate.", "A shell's centre is the mean energy of the middle 80% of its filled states, over all its element's atoms, and its marks are the means around their 10% and 90% points. Its count includes its share of the bonds, so a formally empty shell has one too.", "Energies are from the valence-band top, and states are counted down to −12 eV, or −17 for Cs 5p, Ba 5p, Th 6d and Se 4p. A shell may have gaps between its marks, so its centre is a mean and needn't be a level. Weight in a distant band can pull a mark far out, and the centre too.", "The shares of the highest filled and the lowest empty state are means over any states that are degenerate with them. Those within 0.3 eV can differ, since a flatter band nearby can outweigh that state.", "In reality the 5f states of Th are much changed by spin–orbit coupling and by correlation, which are left out, so their figures are only a rough guide.", "The rest of the states lies in shells that aren't named, such as most elements' outer s, or in no orbital, as between the atoms. Most metals' empty p shells aren't projected on, so their neighbours' counts and shares take in part of that weight.", "The empty d shell of Ba is projected on for the shares, and not for the counts.", "The empty d shell of Cs isn't projected on, so the other atoms' shares take in part of that weight.", "The d shells of Ba and Th are wide enough to take in part of the neighbours' states, so their weight in the filled states can be too high.", "The f shell of Th is empty in the free atom, so its count is mixed in from other states, and its weight in the filled states depends much on the projection.", "r²SCAN puts the empty f levels of Th too low, so their share of the lowest empty states can be too high.", "These states are calculated without spin–orbit coupling, which would split Ba 5p, Cs 5p, Se 4p, Th 5f and Th 6d.", "The remaining notes are on the crystal's structure and ground state.", "The gap in r²SCAN+rVV10 is typically 20 to 30% too narrow, by our tests."], "structure": {"cell": {"a": 7.989, "b": 4.507, "c": 8.693, "beta": 107.25}, "sites": [["Cs", "1a", 0, 0, 0], ["Cs", "1e", 0.5, 0.5, 0], ["Ba", "1f", 0, 0.5, 0.5], ["Th", "1g", 0.5, 0, 0.5], ["Se", "2m", 0.2664, 0, 0.6974], ["Se", "2n", 0.2937, 0.5, 0.3081]], "relaxed_in": "r²SCAN+rVV10", "starting_structure": "a calculated one from the Alexandria database"}, "values": {"filled_shells": {"Cs 5p": {"electrons_per_atom": 6.0, "centre_eV": -8.07, "lower_mark_eV": -8.6, "upper_mark_eV": -7.5}, "Ba 5p": {"electrons_per_atom": 6.0, "centre_eV": -11.85, "lower_mark_eV": -12.4, "upper_mark_eV": -10.7}, "Th 6d": {"electrons_per_atom": 2.2, "centre_eV": null, "lower_mark_eV": null, "upper_mark_eV": -1.1}, "Th 5f": {"electrons_per_atom": 0.6, "centre_eV": -0.78, "lower_mark_eV": -3.1, "upper_mark_eV": -0.3}, "Se 4p": {"electrons_per_atom": 5.0, "centre_eV": -1.15, "lower_mark_eV": -2.2, "upper_mark_eV": -0.4}}, "shares_within_0.3_eV_of_the_valence_band_top_percent": {"Se 4p": 90, "Th 5f": 3, "Th 6d": 1, "Ba 5d": 1, "the rest": 4}, "shares_within_0.3_eV_of_the_conduction_band_bottom_percent": {"Th 6d": 57, "Ba 5d": 9, "Se 4p": 5, "Th 5f": 4, "the rest": 26}, "shares_of_the_highest_filled_state_percent": {"Se 4p": 96, "the rest": 4}, "shares_of_the_lowest_empty_state_percent": {"Th 6d": 55, "Ba 5d": 13, "Se 4p": 4, "the rest": 28}}, "ground_state": {"method": "r²SCAN+rVV10", "program": "our DFT code", "energy_above_hull_meV_per_atom": 0, "magnetic_order": "none"}, "notes_on_the_results": {"notes": ["Part of Th 6d lies far down, among the s bands, which pull its lower mark down to −11.1 eV, and can pull its centre too, which comes out at −2.66 eV, so neither is given as a value.", "The highest energy at which Cs 5p holds most of the states is −7.44 eV, and the next band begins 4.60 eV above that. The highest energy at which Ba 5p holds most of the states is −11.69 eV, with no empty range between that and the next filled states."]}, "run_times": {"this_property": ["Our DFT code, r²SCAN+rVV10 single point with density of states, 2 runs (8 atoms, 72 k-points, 672-point k-mesh for the density of states): 23 to 30 s each on 16 vCPUs (AMD EPYC).", "Of these, the runs added for the analysis of the shells (methods run: r²SCAN+rVV10) used 6.1 vCPU-minutes.", "Of these, the runs added for the analysis of the band edges (methods run: r²SCAN+rVV10) used 8.0 vCPU-minutes.", "A calculation may also rest on runs that weren't added for it."]}}